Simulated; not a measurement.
{"title": "Selective deposition: binding and first reactions of SiMe₂(NMe₂)₂ [bis(dimethylamino)dimethylsilane] on AlN(0001), with NH₂ on three in four of the top Al atoms and NH₃ on the rest", "notation": "A star marks what is bound to the surface. Me is methyl and NMe₂ is dimethylamido.", "series": [{"series": "Selective deposition: SiMe₂(NMe₂)₂ [bis(dimethylamino)dimethylsilane] on each surface", "what_changes": "the surface"}, {"series": "Selective deposition: each inhibitor on AlN(0001), with NH₂ on three in four of the top Al atoms and NH₃ on the rest", "what_changes": "the inhibitor"}], "method": {"slab": "The slab was cut from the bulk crystal, with 4 bilayers, and H on three in four of the back's N atoms, which fills its bands. The lowest 2 bilayers and those H are held. The best arrangements from annealing with the learned potential PET-MAD-S were at most 0.01 eV lower in DFT. For this record DFT relaxed all but the 57 held atoms of the slab's 144 (Al₄₈N₆₀H₃₆), in a periodic cell of 10.75 by 10.75 Å at 120° (1.00 nm²) that is 32.5 Å high.", "dft": "Plane-wave PAW DFT, with a cutoff of 510 eV (around which the plane waves fade out), the Γ point alone, Gaussian smearing of 0.01 eV and a dipole correction. Each gas is one molecule in a box, at the same cutoff. Structures were converged on r²SCAN+rVV10's own forces, to 0.03 eV/Å unless a doubt says otherwise, by our optimiser, in which a learned potential only chooses the next point. Each energy is then a single point with a search for lower electronic states, magnetic ones included. The values in HSE06-D3(BJ), optB88-vdW, rev-vdW-DF2 and ωB97M-V are such single points on r²SCAN+rVV10's structures, and not those methods' own minima or saddles.", "search_for_poses": "Poses of the whole molecule were proposed by the learned potential PET-MAD-S 1.6.0 and another learned potential, from 240 starts and by brief heating. DFT relaxed 7 of the lowest. The bound state is the lowest that stayed whole, of those and of the reactions' own starts, and a lower one may exist.", "search_for_reactions": "The sorts of reaction were chosen by rule, from the molecule's groups and the face's sites. Each was searched with the potential PET-MAD (PET-MAD-S 1.6, learned from r²SCAN without spin), with D3(BJ) added, from many docked starts at a few sites of each kind and from the lowest poses, by climbing from half-made bonds and by driving them. A second search with a learned potential proposed further paths. DFT followed the likeliest paths of the likeliest sorts, going by their tops and by how firmly their products are held. A product is its own path's, and a lower one may lie at another site. A saddle has a negative curvature in DFT, and was followed down on both sides. No barrier was searched for between the gas, the bound state and a path's own start. A lower path, or another reaction altogether, may exist.", "warnings": "The optimiser's points go through the program's interface for dynamics, which can warn of a trajectory's energy whenever the search jumps to an unrelated structure. A real change of electronic state at a given structure shows against its single point, and is then listed as a doubt.", "states": "All of these are r²SCAN+rVV10's, unless a key names another method. An atom's number is its place in the cell, and a bonded neighbour is any atom within about 1.3 times the sum of the covalent radii, which at a saddle can be a mere contact. Energies count from the surface before the step, with any arriving gas far away. An imaginary wavenumber is from DFT's curvature along a direction that the optimiser's model gave, so its size is a lower limit. A slab's gap and edges are those of the whole thin slab at its k-points, surface states and underside included, so they aren't the material's own. Where a molecule has no bound empty level, its LUMO is a state of its box. The dipole is the whole cell's, and is positive where its positive end is on top. Lists of vibrations hold the other atoms still, and so can give a smaller imaginary one. Positions are those of the molecule and the atoms that hold it, with the vacuum along +z."}, "known_errors": ["This method's transition states missed our check against measurements: r²SCAN+rVV10 put 18 of 19, mostly of small molecules on silicon and metals, lower against the gas than experiments do, and was off by 0.38 eV on average (76% of their mean size, or 3.7 decades in a rate at 250 °C), and rev-vdW-DF2 by 0.30 eV (59%). A second check judged r²SCAN+rVV10's mean errors by pass marks that we fixed beforehand. Its measurements are mostly of small molecules, and its desorptions mostly of weakly bound ones, near 200 K. The 55 free-energy barriers to desorption from metals were 22% off, mostly too high, which passes, but is no better than guessing one value for all (rev-vdW-DF2 was 30% off, mostly too low, and misses). Without Au and Ag r²SCAN+rVV10's error is 32%, which would miss. The 31 on bare oxides and graphite were 18% off, which passes (rev-vdW-DF2 was 29% off, and misses). The 20 prefactors of desorption were 1.5 decades off, mostly too high, which only just passes, but is no better than guessing one value for all. The 16 free-energy barriers to a first reaction on metals were 26% off, mostly too low, which misses (rev-vdW-DF2 was 26% off, mostly too low, and misses). The 14 free-energy barriers to a layer's decomposition on metals were 51% off, mostly too high, which misses, and is no better than guessing one value for all (rev-vdW-DF2 was 50% off, and misses). The worst was four times too high, in a perfect layer that left its fragments no free site, and 3 more layers gave no value. The 10 chances that a precursor reacts at a collision were 4.2 decades off, too high in 8, which misses, and is no better than guessing one value for all (rev-vdW-DF2 was 4.0 decades off, too high in 8, and misses). About half of those references are our estimates from the dose that saturates a face, whereas the calculation is for its best site. The 12 chances that H₂ or CH₄ reacts at a collision with a metal were 1.6 decades off, too high in 12, which passes (rev-vdW-DF2 was 1.0 decades off, too high in 10, and passes). The 43 full layers' densities were 27% off, which misses. On metals the outcome was right for 42 of 43 molecules that react on heating, and 18 of 27 that leave whole, which misses. Another 5 of its slowest cases hadn't ended. No rate was checked for a precursor of Mo, Ru or Hf, on a native oxide, or for any precursor on a layer.", "In r²SCAN+rVV10, 39 bound states moved by 0.02 eV on average (1% of the binding), and by 0.2 eV at most. The tops of 34 fastest reactions moved by 0.11 eV (11% of the barrier): four were lower by 0.1 to 0.5 eV, and three were higher, the worst by 0.8 and 1.2 eV. Once a slower reaction's top fell by 0.5 eV, which made it the fastest. Both searches share their potentials and their rules for sites, so they can miss the same path.", "Outside the rates, energies are electronic ones, extrapolated to no smearing, with no zero-point, thermal or entropy terms and no spin–orbit coupling. They hold for this slab and coverage, and the slab's size wasn't varied for this case.", "The face is one ideal slab, without steps, defects or impurities other than any that its description names, and it carries one such molecule in each cell.", "These are calculated steps on ideal slabs, and no forecast of whether or where a film grows, even where the methods agree. A rule that we built on such steps called 22 of 50 published cases of selective deposition rightly (44%), where always saying “no selectivity” gets 25."], "doubts": ["Some of these results are doubtful; see the notes after them."], "binding": {"value": {"quantity": "adsorption energy, which is negative where it binds. With its sign turned it's the barrier to desorption, if none lies in the way of adsorption", "eV": {"r²SCAN+rVV10": -0.61, "HSE06-D3(BJ)": -0.6, "optB88-vdW": -0.76, "rev-vdW-DF2": -0.52, "ωB97M-V": -0.68}, "agreement": "The slab's 5 methods with dispersion agree on the sign, and span 0.24 eV, or 39% of r²SCAN+rVV10's value."}, "relaxed_poses_above_the_lowest_in_r²SCAN+rVV10_eV": "0.00, 0.01, 0.02, 0.02, 0.02, 0.04, 0.04. These are the relaxations' own energies, before any search for a lower magnetic state.", "held_by": "no bond or hydrogen bond, going by distances", "shortest_distances_Å": {"its H to the face's H": 2.11}, "states": {"the surface alone": {"bonded_neighbours_Å": {"H143": "N142 1.01", "H144": "N142 1.01"}, "bader_charges_e": {"H143": 0.37, "H144": 0.34}, "gap_eV": {"r²SCAN+rVV10": 2.88, "HSE06-D3(BJ)": 3.47}, "band_edges_from_the_vacuum_eV": {"r²SCAN+rVV10": {"highest_filled": -5.23, "lowest_empty": -2.35}, "HSE06-D3(BJ)": {"highest_filled": -5.87, "lowest_empty": -2.41}}, "dipole_e_Å": -0.86}, "the free molecule": {"bonded_neighbours_Å": {"Si145": "N155 1.72, N164 1.72, C146 1.87, C150 1.87", "N155": "C156 1.45, C154 1.45, Si145 1.72", "H157": "C154 1.10"}, "bader_charges_e": {"Si145": 3.08, "N155": -1.53, "H157": -0.02}, "homo_lumo_gap_eV": {"r²SCAN+rVV10": 4.71, "HSE06-D3(BJ)": 5.07}}, "the bound molecule": {"bonded_neighbours_Å": {"H143": "N142 1.02", "H144": "N142 1.01", "Si145": "N164 1.72, N155 1.76, C146 1.86, C150 1.87", "N155": "C154 1.46, C156 1.46, Si145 1.76", "H157": "C154 1.09"}, "bader_charges_e": {"H143": 0.37, "H144": 0.35, "Si145": 3.08, "N155": -1.48, "H157": -0.01, "sum over the atoms from the gas": 0.0}, "gap_eV": {"r²SCAN+rVV10": 2.85, "HSE06-D3(BJ)": 3.43}, "dipole_e_Å": -0.75}}, "vibrations": {"method": "r²SCAN+rVV10, harmonic, with imaginary wavenumbers written as negative", "moving_atoms": "C6H18N2Si", "zero_point_energy_less_the_reactants_eV": 0.03, "wavenumbers_per_cm": [3120, 3111, 3107, 3100, 3096, 3092, 3086, 3074, 3023, 3021, 3018, 3016, 2991, 2982, 2932, 2928, 2923, 2910, 1520, 1511, 1498, 1494, 1481, 1478, 1470, 1468, 1460, 1456, 1454, 1450, 1445, 1441, 1431, 1424, 1314, 1274, 1268, 1266, 1195, 1164, 1163, 1162, 1117, 1113, 1088, 1071, 1015, 959, 840, 831, 789, 738, 704, 677, 668, 580, 397, 393, 368, 327, 307, 284, 257, 247, 234, 223, 215, 210, 187, 185, 175, 137, 133, 93, 78, 70, 56, 43, 30, 22, 12]}, "positions_Å": "N142 4.56 10.72 16.91; H143 5.18 11.41 17.32; H144 3.75 10.62 17.51; Si145 1.68 10.95 21.01; C146 0.44 12.09 20.21; H147 -0.37 12.31 20.91; H148 0.90 13.04 19.92; H149 0.01 11.65 19.31; C150 2.11 11.59 22.72; H151 2.98 11.10 23.15; H152 1.28 11.48 23.41; H153 2.35 12.66 22.66; C154 3.91 12.15 20.02; N155 3.12 10.92 20.01; C156 3.99 9.76 20.20; H157 4.66 12.13 19.23; H158 3.26 13.02 19.84; H159 4.44 12.31 20.97; H160 4.78 9.76 19.43; H161 3.41 8.84 20.09; H162 4.49 9.74 21.18; C163 0.34 8.69 20.10; N164 1.02 9.37 21.18; C165 1.42 8.45 22.23; H166 0.03 9.39 19.33; H167 -0.55 8.17 20.47; H168 0.98 7.93 19.61; H169 1.91 8.98 23.05; H170 2.11 7.68 21.86; H171 0.54 7.93 22.64"}, "reactions": [{"sort": "exchange of its NMe₂ with the face's N–H", "equation": "N–H* + SiMe₂(NMe₂)₂ → N–SiMe₂(NMe₂)* + HNMe₂", "reacting_bonds": {"where_the_path's_search_began": "at an NH₂ bonded to one Al, with the proton of a neighbour, an NH₃ bonded to one Al", "bonds_to_form": ["H109–N155", "Si145–N119"], "bonds_to_break": ["N106–H109"], "pairs_that_the_search_drew_together": ["H120–N106"], "bonds_free_to_break_or_stay": ["Si145–N155", "N119–H120"]}, "outcome": "One saddle was found on the path. DFT relaxed another start at this site to a minimum with the by-product still adsorbed, and that gives the products on the surface. No way to it was joined. The by-product was then taken away and the rest relaxed by DFT, with no saddle for its leaving searched for.", "values": [{"quantity": "barrier, from the bound molecule to the highest saddle", "eV": {"r²SCAN+rVV10": 2.49, "HSE06-D3(BJ)": 2.58, "optB88-vdW": 2.49, "rev-vdW-DF2": 2.46, "ωB97M-V": 2.54}, "agreement": "The slab's 5 methods with dispersion span 0.12 eV, or 5% of r²SCAN+rVV10's value."}, {"quantity": "energy of the highest saddle, from the reactants apart", "eV": {"r²SCAN+rVV10": 1.88, "HSE06-D3(BJ)": 1.98, "optB88-vdW": 1.73, "rev-vdW-DF2": 1.95, "ωB97M-V": 1.86}, "agreement": "The slab's 5 methods with dispersion agree on the sign, and span 0.25 eV, or 13% of r²SCAN+rVV10's value."}, {"quantity": "reaction energy with all the products on the surface, from the reactants apart", "eV": {"r²SCAN+rVV10": -0.3, "HSE06-D3(BJ)": -0.34, "optB88-vdW": -0.44, "rev-vdW-DF2": -0.15, "ωB97M-V": -0.4}, "agreement": "The slab's 5 methods with dispersion agree on the sign, and span 0.29 eV, or 97% of r²SCAN+rVV10's value."}, {"quantity": "reaction energy with the by-product in the gas, from the reactants apart", "eV": {"r²SCAN+rVV10": 0.1, "HSE06-D3(BJ)": 0.03, "optB88-vdW": 0.06, "rev-vdW-DF2": 0.2, "ωB97M-V": 0.02}, "agreement": "The slab's 5 methods with dispersion agree on the sign, and span 0.18 eV, about a value near zero."}, {"quantity": "desorption energy of the by-product, which includes the surface's relaxation afterwards, with no barrier searched for", "eV": {"r²SCAN+rVV10": 0.4, "HSE06-D3(BJ)": 0.37, "optB88-vdW": 0.5, "rev-vdW-DF2": 0.35, "ωB97M-V": 0.42}, "agreement": "The slab's 5 methods with dispersion agree on the sign, and span 0.15 eV, or 38% of r²SCAN+rVV10's value."}], "states": [{"state": "the path's start", "is": "a minimum", "energy_eV": -0.53, "lengths_Å": {"H109–N155": 2.76, "Si145–N119": 4.19, "N106–H109": 1.02, "H120–N106": 2.72, "Si145–N155": 1.75, "N119–H120": 1.01}, "bonded_neighbours_Å": {"N106": "H109 1.02, H108 1.03, H107 1.04, Al85 1.94", "H109": "N106 1.02", "N119": "H121 1.01, H120 1.01, Al89 1.85", "H120": "N119 1.01", "Si145": "N164 1.74, N155 1.75, C150 1.86, C146 1.88", "N155": "C156 1.46, C154 1.46, Si145 1.75"}, "bader_charges_e": {"N106": -1.43, "H109": 0.43, "N119": -1.51, "H120": 0.36, "Si145": 3.08, "N155": -1.49, "sum over the atoms from the gas": 0.0}, "gap_eV": {"r²SCAN+rVV10": 2.83, "HSE06-D3(BJ)": 3.41}, "dipole_e_Å": -0.72}, {"state": "the saddle", "is": "a saddle", "energy_eV": 1.88, "lengths_Å": {"H109–N155": 1.07, "Si145–N119": 2.26, "N106–H109": 1.69, "H120–N106": 2.35, "Si145–N155": 2.05, "N119–H120": 1.03}, "angles_deg": {"N106–H109–N155": 161, "Si145–N155–H109": 113, "N155–Si145–N119": 79, "H120–N119–Si145": 90}, "imaginary_wavenumber_per_cm": 104, "bonded_neighbours_Å": {"N106": "H108 1.02, H107 1.03, Al85 1.87", "H109": "N155 1.07", "N119": "H120 1.03, H121 1.03, Al89 2.07, Si145 2.26", "H120": "N119 1.03", "Si145": "N164 1.81, N155 2.05, N119 2.26, C150 1.87, C146 1.92", "N155": "H109 1.07, C156 1.48, C154 1.48, Si145 2.05"}, "bader_charges_e": {"N106": -1.56, "H109": 0.48, "N119": -1.56, "H120": 0.38, "Si145": 2.94, "N155": -1.27}, "gap_eV": {"r²SCAN+rVV10": 2.75, "HSE06-D3(BJ)": 3.34}, "dipole_e_Å": -0.63}, {"state": "the path's end", "is": "a minimum", "energy_eV": 0.35, "lengths_Å": {"H109–N155": 1.02, "Si145–N119": 1.84, "N106–H109": 2.2, "H120–N106": 2.51, "Si145–N155": 4.34, "N119–H120": 1.05}, "bonded_neighbours_Å": {"N106": "H108 1.02, H107 1.02, Al85 1.86", "H109": "N155 1.02", "N119": "H120 1.05, H121 1.06, Si145 1.84, Al89 2.07", "H120": "N119 1.05", "Si145": "N164 1.73, N119 1.84, C150 1.86, C146 1.86", "N155": "H109 1.02, C154 1.45, C156 1.45"}, "bader_charges_e": {"N106": -1.54, "H109": 0.38, "N119": -1.79, "H120": 0.44, "Si145": 3.05, "N155": -1.06}, "gap_eV": {"r²SCAN+rVV10": 2.63, "HSE06-D3(BJ)": 3.22}, "dipole_e_Å": -0.86}, {"state": "the leaving gas", "is": "a molecule of C₂H₇N", "lengths_Å": {"H109–N155": 1.01}, "bonded_neighbours_Å": {"H109": "N155 1.01", "N155": "H109 1.01, C154 1.45, C156 1.45"}, "bader_charges_e": {"H109": 0.34, "N155": -1.03}, "homo_lumo_gap_eV": {"r²SCAN+rVV10": 5.15, "HSE06-D3(BJ)": 5.61}}, {"state": "the products together on the surface", "bonded_neighbours_Å": {"N106": "H120 1.03, H107 1.03, H108 1.03, Al85 1.94", "H109": "N155 1.01", "N119": "H121 1.03, Si145 1.75, Al89 1.91", "H120": "N106 1.03", "Si145": "N164 1.75, N119 1.75, C150 1.88, C146 1.88", "N155": "H109 1.01, C154 1.45, C156 1.45"}, "bader_charges_e": {"N106": -1.44, "H109": 0.34, "N119": -1.99, "H120": 0.44, "Si145": 3.06, "N155": -1.03}, "gap_eV": {"r²SCAN+rVV10": 2.61, "HSE06-D3(BJ)": 3.18}, "dipole_e_Å": -0.99}, {"state": "the product without its by-product", "bonded_neighbours_Å": {"N106": "H120 1.02, H108 1.03, H107 1.03, Al85 1.94", "N119": "H121 1.03, Si145 1.74, Al89 1.91", "H120": "N106 1.02", "Si145": "N119 1.74, N164 1.75, C150 1.88, C146 1.88"}, "bader_charges_e": {"N106": -1.42, "N119": -1.99, "H120": 0.44, "Si145": 3.06}, "gap_eV": {"r²SCAN+rVV10": 2.68, "HSE06-D3(BJ)": 3.26}, "dipole_e_Å": -0.88}], "vibrations_at_its_top": {"method": "r²SCAN+rVV10, harmonic, with imaginary wavenumbers written as negative", "moving_atoms": "C6H24N4Si", "zero_point_energy_less_the_reactants_eV": 0.14, "wavenumbers_per_cm": [3382, 3332, 3277, 3174, 3162, 3145, 3143, 3127, 3111, 3106, 3103, 3099, 3085, 3079, 3034, 3031, 3023, 3019, 3015, 2994, 2989, 2936, 2904, 2545, 1624, 1596, 1577, 1521, 1508, 1503, 1499, 1490, 1486, 1483, 1474, 1472, 1462, 1459, 1458, 1449, 1442, 1432, 1430, 1420, 1312, 1286, 1267, 1264, 1232, 1202, 1166, 1158, 1148, 1130, 1113, 1112, 1092, 1072, 1047, 1033, 990, 953, 914, 904, 839, 832, 790, 774, 687, 635, 607, 598, 565, 552, 511, 462, 437, 399, 382, 371, 359, 352, 346, 340, 326, 312, 308, 304, 296, 287, 281, 256, 245, 240, 203, 184, 161, 158, 153, 132, 106, 77, 53, 48, -93]}, "positions_Å": {"the saddle": "Al85 -0.91 4.65 15.05; Al89 1.80 6.23 15.17; N106 -0.97 4.67 16.91; H107 -1.14 5.67 17.10; H108 -1.86 4.23 17.16; H109 0.01 4.80 18.29; N119 1.63 6.20 17.23; H120 0.62 6.38 17.21; H121 1.71 5.17 17.26; Si145 1.66 6.51 19.47; C146 1.96 5.91 21.27; H147 2.47 6.73 21.79; H148 1.05 5.70 21.83; H149 2.61 5.04 21.38; C150 0.56 8.01 19.72; H151 -0.50 7.78 19.66; H152 0.75 8.81 19.01; H153 0.77 8.39 20.72; C154 0.83 3.69 19.80; N155 0.32 4.98 19.30; C156 -0.98 5.26 19.95; H157 0.21 2.88 19.40; H158 1.86 3.53 19.46; H159 0.79 3.66 20.89; H160 -1.59 4.35 19.94; H161 -1.51 6.03 19.39; H162 -0.84 5.59 20.98; C163 3.61 8.47 19.83; N164 3.34 7.14 19.28; C165 4.41 6.24 19.70; H166 2.89 9.20 19.47; H167 4.61 8.80 19.50; H168 3.61 8.49 20.93; H169 4.19 5.21 19.44; H170 4.59 6.28 20.79; H171 5.36 6.51 19.21", "the product without its by-product": "Al85 -0.90 4.67 14.97; Al89 1.82 6.21 15.19; N106 -0.98 4.72 16.91; H107 -0.93 5.71 17.21; H108 -1.88 4.31 17.19; N119 1.72 6.28 17.10; H120 -0.19 4.18 17.27; H121 0.77 6.67 17.13; Si145 1.99 6.18 18.82; C146 2.11 4.47 19.60; H147 2.27 4.62 20.67; H148 1.17 3.92 19.48; H149 2.91 3.81 19.24; C150 0.53 6.97 19.70; H151 -0.40 6.43 19.49; H152 0.35 8.01 19.43; H153 0.71 6.92 20.78; C163 3.40 8.38 19.84; N164 3.41 7.00 19.41; C165 4.61 6.33 19.87; H166 2.49 8.89 19.52; H167 4.25 8.94 19.44; H168 3.45 8.46 20.94; H169 4.60 5.27 19.60; H170 4.70 6.39 20.97; H171 5.51 6.78 19.44"}}], "rates": {"about": "Rates are by transition-state theory, from each named method's energies on r²SCAN+rVV10's structures, with a value for each temperature. The spread is the range of the methods' logarithms. rev-vdW-DF2 and optB88-vdW are close kin, so their agreement shows little. Gases are ideal, with their translation, rigid rotation, symmetry number and spin. Calculated vibrations are r²SCAN+rVV10's harmonic ones, of the whole molecule and of the surface's light atoms that it engages. A small imaginary one counts as real, and any under 50 cm⁻¹ is raised to that. Every site is taken to cover 0.2 nm², to match the calculated one, to ignore its neighbours and to trap each molecule that strikes it while it's empty. Desorption follows from that by detailed balance. “At once” marks a constant over kT/h, about 10¹³ s⁻¹, where this theory fails and no spread is given. A reaction's rate is how fast an unreacted site is converted for good, if that were its only reaction. A product can fall back until its by-product leaves, or until a further step uses it up, which is assumed to take a second. Only the time that a site spends unreacted is counted, so a rate can exceed that step's. The rate includes the wait for a molecule, so it can't exceed the collisions, and methods that all reach that limit may still differ on the barrier. Tunnelling, other conformers and a weakly bound molecule's free gliding are left out, so the spread isn't the whole error. These are single steps on an ideal face, and not rates of growth.", "celsius": [150, 250, 350, 450], "gas_pressure_Pa": 10, "log10_collisions_with_a_site_per_second": [4.3, 4.3, 4.2, 4.2], "the_whole_molecule": {"vibrations": "calculated", "entropy_of_adsorption_J_per_mol_K_at_250_C_and_1_bar": -185, "desorption": {"log10_prefactor_per_second_at_250_C": 17.7, "arrhenius_activation_energy_eV_at_250_C": {"r²SCAN+rVV10": 0.5, "optB88-vdW": 0.65, "HSE06-D3(BJ)": 0.49, "ωB97M-V": 0.57}, "log10_rate_constant_per_second": {"r²SCAN+rVV10": [11.7, 12.9, "at once", "at once"], "rev-vdW-DF2": [12.8, "at once", "at once", "at once"], "optB88-vdW": [9.9, 11.4, 12.4, 13.1], "HSE06-D3(BJ)": [11.8, 13.0, "at once", "at once"], "ωB97M-V": [10.9, 12.2, 13.1, "at once"], "spread": [2.9, null, null, null]}}, "log10_share_of_sites_taken_if_it_did_not_react": {"r²SCAN+rVV10": [-7.4, -8.6, -9.4, -9.9], "rev-vdW-DF2": [-8.5, -9.5, -10.2, -10.6], "optB88-vdW": [-5.6, -7.2, -8.2, -8.9], "HSE06-D3(BJ)": [-7.5, -8.7, -9.5, -10.0], "ωB97M-V": [-6.5, -7.9, -8.8, -9.5], "spread": [2.9, 2.3, 2.0, 1.7]}}, "reactions": [{"equation": "N–H* + SiMe₂(NMe₂)₂ → N–SiMe₂(NMe₂)* + HNMe₂", "vibrations": "calculated", "over_its_transition_state_from_the_bound_molecule": {"log10_prefactor_per_second_at_250_C": 8.9, "arrhenius_activation_energy_eV_at_250_C": {"r²SCAN+rVV10": 2.52, "rev-vdW-DF2": 2.49, "optB88-vdW": 2.52, "HSE06-D3(BJ)": 2.61, "ωB97M-V": 2.57}, "log10_rate_constant_per_second": {"r²SCAN+rVV10": [-21.1, -15.4, -11.5, -8.7], "rev-vdW-DF2": [-20.8, -15.1, -11.3, -8.5], "optB88-vdW": [-21.1, -15.4, -11.5, -8.7], "HSE06-D3(BJ)": [-22.2, -16.3, -12.2, -9.3], "ωB97M-V": [-21.7, -15.8, -11.9, -9.0], "spread": [1.4, 1.2, 0.9, 0.8]}}, "log10_reverse_rate_constant_per_second": {"r²SCAN+rVV10": [-16.8, -11.8, -8.4, -6.0], "rev-vdW-DF2": [-15.9, -11.1, -7.8, -5.4], "optB88-vdW": [-16.7, -11.8, -8.4, -5.9], "HSE06-D3(BJ)": [-18.6, -13.2, -9.6, -7.0], "ωB97M-V": [-17.7, -12.6, -9.1, -6.5], "spread": [2.7, 2.1, 1.8, 1.6]}, "desorption_of_its_by_product": {"log10_prefactor_per_second_at_250_C": 15.3, "arrhenius_activation_energy_eV_at_250_C": {"r²SCAN+rVV10": 0.29, "rev-vdW-DF2": 0.25, "optB88-vdW": 0.39, "HSE06-D3(BJ)": 0.27, "ωB97M-V": 0.31}, "log10_rate_constant_per_second": {"r²SCAN+rVV10": [11.8, 12.5, 13.0, "at once"], "rev-vdW-DF2": [12.4, 13.0, "at once", "at once"], "optB88-vdW": [10.6, 11.5, 12.1, 12.5], "HSE06-D3(BJ)": [12.1, 12.8, "at once", "at once"], "ωB97M-V": [11.6, 12.3, 12.8, 13.1], "spread": [1.8, 1.5, null, null]}}, "log10_chance_that_a_colliding_molecule_reacts_before_it_leaves": {"r²SCAN+rVV10": [-32.8, -28.2, -25.1, -22.8], "rev-vdW-DF2": [-33.6, -28.9, -25.7, -23.3], "optB88-vdW": [-31.1, -26.8, -23.9, -21.8], "HSE06-D3(BJ)": [-34.1, -29.2, -26.0, -23.6], "ωB97M-V": [-32.6, -28.0, -24.9, -22.7], "spread": [3.0, 2.4, 2.1, 1.8]}, "log10_rate_per_site_per_second": {"r²SCAN+rVV10": [-28.5, -24.0, -20.9, -18.6], "rev-vdW-DF2": [-29.3, -24.6, -21.4, -19.1], "optB88-vdW": [-26.7, -22.5, -19.7, -17.6], "HSE06-D3(BJ)": [-29.7, -25.0, -21.7, -19.3], "ωB97M-V": [-28.2, -23.7, -20.7, -18.5], "spread": [3.0, 2.5, 2.0, 1.7]}}]}, "notes_on_the_results": {"doubts": ["The slab is undoped, so the field of the crystal's spontaneous polarisation isn't screened by carriers. Its lowest empty level lies at its back, which narrows its gap and can take an adsorbate's electron."]}, "run_times": ["placing of the adsorbate's starts, by geometry alone: 6 s on 4 vCPUs (Intel Xeon).", "relaxations with a learned potential, and not DFT, 2 runs (171 atoms): 3 to 52 s each on one shared H100.", "anneals by molecular dynamics, and relaxations with a learned potential, and not DFT, 2 runs (161 to 171 atoms): 40 to 86 s each on one shared H100.", "search for poses with the learned potential PET-MAD-S 1.6.0 and D3 (171 atoms): 1,766 s on 16 vCPUs (AMD EPYC).", "r²SCAN+rVV10 relaxation, with the learned potential PET-MAD choosing the steps, 14 runs (144 to 171 atoms): 23 to 83 s each on 16 vCPUs (AMD EPYC, Intel Xeon).", "r²SCAN+rVV10 single point, with a search for lower electronic states, 12 runs (144 to 171 atoms): 39 to 143 s each on 16 vCPUs (AMD EPYC, Intel Xeon).", "r²SCAN+rVV10 relaxation of a molecule in the DFT code, with the learned potential PET-MAD choosing the steps, 2 runs (10 to 27 atoms): 17 to 34 s each on 8 vCPUs (AMD EPYC).", "r²SCAN+rVV10 single point of a molecule in the DFT code, with a search for lower electronic states, 2 runs (10 to 27 atoms): 15 to 32 s each on 8 vCPUs (AMD EPYC).", "search for the step's paths with the learned potential PET-MAD and D3(BJ) (171 atoms): 7,448 s on 16 vCPUs (AMD EPYC).", "first guesses at the step's saddles with the learned potential PET-MAD and D3(BJ) (171 atoms): 941 s on 16 vCPUs (AMD EPYC).", "searches for saddles and their ends with a learned potential, and not DFT, 3 runs (171 atoms): 90 to 376 s each on one shared H100.", "turning groups about their bonds, with no energies: 3 s on 4 vCPUs (AMD EPYC).", "checks of the proposed structures with the learned potential PET-MAD and D3(BJ) (171 atoms): 164 s on 8 vCPUs (Intel Xeon).", "r²SCAN+rVV10 search for saddles and their ends in the DFT code, with the learned potential PET-MAD choosing the steps (171 atoms): 1,037 s on 16 vCPUs (AMD EPYC).", "rev-vdW-DF2 single point of a molecule in the DFT code, with a search for lower electronic states, 2 runs (10 to 27 atoms): 14 to 26 s each on 8 vCPUs (AMD EPYC).", "optB88-vdW single point of a molecule in the DFT code, with a search for lower electronic states, 2 runs (10 to 27 atoms): 15 to 21 s each on 8 vCPUs (AMD EPYC).", "HSE06-D3(BJ) single point of a molecule in the DFT code, with a search for lower electronic states (27 atoms): 16 s on one H200.", "ωB97M-V single point of a molecule in the DFT code, with a search for lower electronic states (27 atoms): 20 s on one H200.", "HSE06-D3(BJ) single point of a molecule in the DFT code, with a search for lower electronic states (10 atoms): 17 s on 8 vCPUs (AMD EPYC).", "ωB97M-V single point of a molecule in the DFT code, with a search for lower electronic states (10 atoms): 41 s on 8 vCPUs (AMD EPYC).", "rev-vdW-DF2 single point, with a search for lower electronic states, 4 runs (144 to 171 atoms): 28 to 38 s each on 16 vCPUs (AMD EPYC).", "optB88-vdW single point, with a search for lower electronic states, 4 runs (144 to 171 atoms): 27 to 37 s each on 16 vCPUs (AMD EPYC).", "HSE06-D3(BJ) single point, with a search for lower electronic states, 2 runs (144 to 171 atoms): 17 to 23 s each on one H200.", "ωB97M-V single point, with a search for lower electronic states, 2 runs (144 to 171 atoms): 22 to 23 s each on one H200.", "rev-vdW-DF2 single points on 4 structures in the DFT code, with a search for lower electronic states (171 atoms): 124 s on 16 vCPUs (AMD EPYC).", "optB88-vdW single points on 4 structures in the DFT code, with a search for lower electronic states (171 atoms): 133 s on 16 vCPUs (AMD EPYC).", "HSE06-D3(BJ) single points on 4 structures in the DFT code, with a search for lower electronic states (171 atoms): 60 s on one H200.", "ωB97M-V single points on 4 structures in the DFT code, with a search for lower electronic states (171 atoms): 94 s on one H200.", "r²SCAN+rVV10 force constants by finite differences in the DFT code, 16 runs (144 to 171 atoms): 435 to 798 s each on 16 vCPUs (AMD EPYC, Intel Xeon).", "r²SCAN+rVV10 force constants by finite differences in the DFT code, 2 runs (10 to 27 atoms): 177 to 1,306 s each on 8 vCPUs (AMD EPYC).", "HSE06-D3(BJ) single point, with a search for lower electronic states, 2 runs (161 to 171 atoms): 111 to 129 s each on 16 vCPUs (AMD EPYC).", "ωB97M-V single point, with a search for lower electronic states, 2 runs (161 to 171 atoms): 326 to 345 s each on 16 vCPUs (AMD EPYC)."]}